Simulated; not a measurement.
{"subject": "Diffusion of one Sb adatom on Au(100)", "series": ["Adatoms on Au(100), in which the adatom changes", "Sb adatoms on metals' fcc (100) faces, in which the substrate's metal changes"], "substrate": "The cell has Au₈₀ and one adatom, in 11.60 × 11.60 Å at 90°, and is 23.7 Å high. It was cut from the fcc crystal (a = 4.101 Å in r²SCAN+rVV10), with close-packed rows along x, and its lowest 32 atoms are held. The clean slab was relaxed in each semilocal method, also from one random shake, which found nothing lower by over 0.02 eV. No other reconstruction was tried, whatever the real face does.", "method": {"r²SCAN+rVV10": "Plane-wave PAW in the DFT code, with a cutoff of 450 eV (the middle of a smooth one), 3 × 3 k-points centred on Γ, Gaussian smearing of 0.15 eV extrapolated to zero, and a dipole correction. Sites and saddles were run without spin, unless a test of each found a lower magnetic state. Each site and saddle is converged to 0.03 eV/Å on DFT's own forces, and each saddle's DFT curvature along its path is negative or nearly zero, unless a doubt says otherwise. Forces had an SCF tolerance of 1e-6 eV an atom, which is looser than the default. Each energy had the default, and the program's search for lower electronic states.", "PBEsol": "Converged in the same way at its own lattice constant (-0.4%), with a cutoff of 420 eV. Its points began at r²SCAN+rVV10's, and it had no search of its own for other sites or paths.", "RPBE": "Converged in the same way at its own lattice constant (+2.4%), with a cutoff of 420 eV. Its points began at r²SCAN+rVV10's, and it had no search of its own for other sites or paths.", "search": "The learned potential PET-MAD-S v1.6.0, corrected to this case's 7 r²SCAN+rVV10 points, proposed the structures. From 5 unlike places it found 1 site and traced 1 path between sites. Exchange with the surface's atoms isn't covered. Every energy here is DFT's, but which sites a saddle joins, and the stability of each point in other directions, rest on that corrected potential.", "left_out": "The energies have no zero-point or thermal part, and no spin–orbit coupling. The cell is neutral, and the surface has no defects but those named."}, "known_errors": ["Against 87 measured barriers on flat faces, mostly of metals, r²SCAN+rVV10's median error is 26% (0.08 eV), more often too high than too low, which misses our mark of 20%. Between cases that share an adatom or a substrate and differ by over 0.1 eV, it has the right order in 169 of 186 pairs, with a mean error of 47% of the mean difference. The measurements have errors too, and those of different laboratories sometimes differ severalfold. On the 67 that all three have, the median errors are 25% in r²SCAN+rVV10, 26% in PBEsol and 19% in RPBE.", "Against 26 measured adsorption energies of metal atoms, nearly all on metals, r²SCAN+rVV10's median error is 26% (0.53 eV; always guessing the measured median gives 15%), and it binds too strongly in 21. That misses our mark of 10%.", "A harder search from other starts, begun on another potential, was made for 24 random cases of this sort. It changed none of 31 barriers by over 0.03 eV, and 2 more had a value in only one of the searches. Rearranged structures are only met by chance, and it met one over 0.1 eV below the usual search's lowest in 1 of those cases. In one its lowest site was 1.6 eV (20%) higher.", "In 15 random cases on flat metals, two more layers with a finer k-mesh and more vacuum changed barriers by a mean of 0.01 eV (2% of their mean size) and at most 0.03 eV, and adsorption energies by a mean of 0.04 eV (1% or less of their mean size) and at most 0.14 eV. In 1 case the larger cell gave no barrier. In one more the two cells' lowest sites were unlike structures, 2.8 eV apart.", "In 11 random cases on flat metals, a wider cell changed barriers by a mean of 0.01 eV (3% of their mean size) and at most 0.07 eV, and adsorption energies by a mean of 0.04 eV (1% of their mean size) and at most 0.11 eV. In one more the two cells' lowest sites were unlike structures, 1.1 eV apart."], "meanings": "An adsorption energy is from the clean slab and the free atom, and is negative where the atom binds. A barrier for hopping is the highest saddle on the lowest route that was found from the adatom's lowest site to a copy of it, less that site's energy. A structure counts as rearranged, and not as a site, if an atom of the slab has left its place, or if the adatom lies over 2 Å below where it would touch the slab from above (by covalent radii).", "energies_eV": {"barrier for hopping, in the easiest direction": {"r²SCAN+rVV10": 0.937, "PBEsol": 0.967, "RPBE": 0.853}, "adsorption energy": {"r²SCAN+rVV10": -3.818, "PBEsol": -4.145, "RPBE": -3.066}}, "agreement_between_methods": ["The barrier for hopping spans 0.114 eV among these 3 methods, or 12% of their mean size.", "The adsorption energy spans 1.079 eV among these 3 methods, or 29% of their mean size.", "They agree on the sign of each energy that more than one of them gives."], "rates_per_second": {"about": "At 25, 100, 250 and 400 °C, for crossing one copy of that saddle from the site that its barrier counts from, by transition-state theory with no tunnelling or recrossing. Every method takes r²SCAN+rVV10's prefactors, which treat the adatom alone, on a held slab, as a quantum harmonic oscillator. The prefactors haven't been checked against measurements, and an error of 0.1 eV in a barrier changes a rate 49-fold at 25 °C and 5.6-fold at 400 °C.", "hopping, in the easiest direction": {"prefactor": "2.2e12, 2.2e12, 2.2e12, 2.2e12 (from vibrations of 3.2, 3.2 and 4.0 THz at the site, and 3.9 and 4.7 THz across the saddle)", "r²SCAN+rVV10": "3.2e-4, 4.9e-1, 2.1e3, 2.1e5", "PBEsol": "1.0e-4, 1.9e-1, 1.1e3, 1.3e5", "RPBE": "8.4e-3, 6.7e0, 1.3e4, 9.1e5", "fastest_over_slowest": "85, 35, 13, 7.1"}}, "routes_in_r²SCAN+rVV10": {"barrier for hopping, in the easiest direction": "Routes of this height span the whole plane. On the corrected potential one of them has 1 move, of 2.9 Å, and advances by (0.0, -2.9) Å."}, "sites_and_saddles_in_r²SCAN+rVV10": {"lowest site": {"place": "a fourfold hollow", "nearest_neighbours_A": "4 Au at 2.70", "height_over_the_clean_slab's_outermost_atom_A": 1.65, "most_displaced_atom_of_the_slab": "Au, by 0.15 Å", "adatom's_Bader_charge_e": 0.55, "adatom's_Hirshfeld_moment_muB": 0.0, "change_in_the_work_function_eV": -0.14, "atoms_around_the_adatom_A": "Sb 0.00 0.00 0.00; Au -1.54 -1.55 -1.58; Au -1.54 1.55 -1.58; Au 1.55 -1.54 -1.58; Au 1.55 1.54 -1.58; Au 0.00 0.00 -3.69"}, "saddle of the hop": {"energy_over_the_lowest_site_eV": 0.937, "place": "a bridge", "nearest_neighbours_A": "2 Au at 2.55", "height_over_the_clean_slab's_outermost_atom_A": 1.94, "most_displaced_atom_of_the_slab": "Au, by 0.25 Å", "adatom's_Bader_charge_e": 0.51, "adatom's_Hirshfeld_moment_muB": 0.0, "change_in_the_work_function_eV": -0.16, "adatom's_rough_share_of_the_motion_along_the_path": 0.9, "atoms_around_the_adatom_A": "Sb 0.00 0.00 0.00; Au 1.69 0.00 -1.91; Au -1.70 0.00 -1.91; Au -1.45 2.90 -1.90; Au 1.45 2.90 -1.90; Au 1.45 -2.90 -1.90; Au -1.45 -2.90 -1.90; Au 0.00 1.42 -3.94; Au 0.00 -1.42 -3.94"}}, "clean_surface": {"work_function_eV": {"r²SCAN+rVV10": 5.12, "PBEsol": 5.16, "RPBE": 4.89}, "top_layer's_d_band_centre_from_the_Fermi_level_eV": {"r²SCAN+rVV10": {"Au": -3.55}}}, "free_atom": {"moment_muB": {"r²SCAN+rVV10": 3.0, "PBEsol": 3.0, "RPBE": 3.0}}, "run_times": ["r²SCAN+rVV10 relaxation of a bulk metal in the DFT code (1 atoms): 8 s on 8 vCPUs (AMD EPYC).", "r²SCAN+rVV10 relaxation of a clean slab (80 atoms): 464 s on 16 vCPUs (AMD EPYC).", "search for sites and paths on the learned potential PET-MAD-S v1.6.0 (81 atoms): 68 s on 8 vCPUs (Intel Xeon).", "r²SCAN+rVV10 single points that steer the search in the DFT code (81 atoms): 17 s on one H100.", "search for sites and paths on the learned potential PET-MAD-S v1.6.0, corrected to the DFT points so far, 2 runs (81 atoms): 221 to 256 s each on 8 vCPUs (AMD EPYC).", "r²SCAN+rVV10 points that settle a minimum, and its search for lower states, in the DFT code (81 atoms): 49 s on one H100.", "r²SCAN+rVV10 points that settle a saddle, and its search for lower states, in the DFT code (81 atoms): 49 s on one H100.", "r²SCAN+rVV10 single point of a clean slab, with the search for lower states, in the DFT code (80 atoms): 709 s on 16 vCPUs (Intel Xeon).", "r²SCAN+rVV10 states of a free atom in the DFT code (1 atoms): 40 s on 8 vCPUs (AMD EPYC).", "r²SCAN+rVV10 single points for the adatom's vibrations in the DFT code, 2 runs (81 atoms): 25 to 26 s each on one H100.", "PBEsol relaxation of a bulk metal in the DFT code (1 atoms): 7 s on 8 vCPUs (AMD EPYC).", "PBEsol relaxation of a clean slab, 2 runs (80 atoms): 29 to 380 s each on 16 vCPUs (AMD EPYC, Intel Xeon).", "PBEsol single point of a clean slab, with the search for lower states, in the DFT code (80 atoms): 315 s on 16 vCPUs (Intel Xeon).", "PBEsol states of a free atom in the DFT code (1 atoms): 12 s on 8 vCPUs (AMD EPYC).", "PBEsol points that settle a minimum, and its search for lower states, in the DFT code (81 atoms): 28 s on one H100.", "PBEsol points that settle a saddle, and its search for lower states, in the DFT code (81 atoms): 32 s on one H100.", "RPBE relaxation of a bulk metal in the DFT code (1 atoms): 7 s on 8 vCPUs (AMD EPYC).", "RPBE relaxation of a clean slab, 2 runs (80 atoms): 28 to 1,158 s each on 16 vCPUs (AMD EPYC, Intel Xeon).", "RPBE single point of a clean slab, with the search for lower states, in the DFT code (80 atoms): 595 s on 16 vCPUs (Intel Xeon).", "RPBE states of a free atom in the DFT code (1 atoms): 14 s on 8 vCPUs (AMD EPYC).", "RPBE points that settle a minimum, and its search for lower states, in the DFT code (81 atoms): 36 s on one H100.", "RPBE points that settle a saddle, and its search for lower states, in the DFT code (81 atoms): 36 s on one H100."]}